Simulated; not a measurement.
{"formula": "UCu2As2", "space_group": "P-3m1", "property": "Bader charges", "method": {"name": "r²SCAN, with Bader's analysis of the density", "program": "our DFT code", "known_error": "In our tests on over 100 crystals, our DFT code's and VASP's mean charges of an element differed by 0.01 e in the median, and by about 0.3 e at most, in perchlorates, where our DFT code's match a calculation with all the electrons."}, "notes": ["A Bader charge is not an oxidation state: in a salt it's usually smaller, and in an alloy it also counts how the atoms share the space.", "Our own script averages the atoms' charges, and gives any maximum of the density on a bond between two like atoms of a non-metal or metalloid to those atoms.", "Electrons between the atoms, as in an electride, count as an atom's unless the density has a maximum there.", "The values leave out spin–orbit coupling.", "The remaining notes are on the crystal's structure and ground state.", "A partly filled 5f shell has several states in r²SCAN, and a calculation can end in one that is up to 0.1 eV per atom above the lowest, with another gap and another ranking of the magnetic orders. In our tests, r²SCAN's volumes for metals with moments on uranium ran from 4% too small to 7% too large.", "DFT can miss strong correlation in the 5f bands of uranium, so the real states at the Fermi level may be quite different.", "r²SCAN can give a metal moments that are too large, or that the real one lacks, and can choose the wrong order."], "caution": "The crystal's structure or ground state is in some doubt; see the notes after the results.", "structure": {"cell": {"a": 4.043, "c": 6.626}, "sites": [["U", "1a", 0, 0, 0], ["Cu", "2d", "1/3", "2/3", 0.3677], ["As", "2d", "1/3", "2/3", 0.7406]], "relaxed_in": "r²SCAN", "starting_structure": "a calculated one from the Materials Project"}, "values": {"mean_charges_e": {"U": 1.65, "Cu": 0.21, "As": -1.03}, "mean_basin_volumes_Å3": {"U": 20.8, "Cu": 14.1, "As": 22.4}}, "ground_state": {"method": "r²SCAN", "program": "our DFT code", "energy_above_hull_meV_per_atom": 3, "magnetic_order": "ferromagnetic"}, "notes_on_the_results": {"notes": ["The remaining notes are on the crystal's structure and ground state.", "The ground state's moments on uranium are the spins alone, without the orbital moments that spin–orbit coupling brings. The real moments on uranium, and their order, may be quite different, and in many such metals they vanish."]}, "run_times": {"this_property": ["Our DFT code, r²SCAN single point with Bader charges (5 atoms, 1,125 k-points, spin-polarised): 2.9 min on 4 vCPUs (AMD EPYC)."]}}